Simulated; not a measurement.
{"material": "Pd₂B on diamond(110)", "family": "contacts to diamond", "design": {"semiconductor": "diamond", "face": "(110)", "contact": "Pd2B", "termination": null}, "name": "Pd₂B on diamond(110)", "semiconductor": "diamond", "semiconductor_face": "(110)", "contact": "Pd2B", "contact_structure": "relaxed from COD 1511294", "contact_space_group": "Pnnm", "spin": "none, so any magnetic order is left out", "terminating_element": null, "segregated_element": null, "method": "Periodic cells of alternating semiconductor and contact, each with two interfaces and its own orientation of the contact, which takes the strain. The learned potential PET-MAD chose each cell's endings and arrangement. Our DFT code then relaxed all but the semiconductor's middle in r²SCAN (PAW, 480 eV). A barrier joins r²SCAN's Fermi level to the bulk's HSE06 band edges through the electrostatic potential in that middle, with spin–orbit coupling in the valence edge. It and the interface energy are means of the cell's two interfaces. The interface energy is against the bulk semiconductor and the strained contact, whose strain energy is the learned potential's, at the chemical potentials given, which are in the middle of any range that is left free, and against the pure element for any added atoms. That with no reservoir has each cell at the potentials that favour it least, of those that the two crystals allow. A relaxation has settled once its forces are under 0.12 eV/Å and the next step promises under 0.03 eV, or once they are under 0.35 eV/Å and two steps have gained under 0.03 eV.", "check_against_measurements": {"summary": "This method failed its comparison with measurements on such contacts. Against published hole barriers of 38 contacts on bare or terminated diamond, it was 0.62 eV off (root mean square), and 0.31 eV too high on average. The difference between two contacts or terminations was 0.66 eV off, which ties with the 0.67 eV of predicting none. Compounds and interface energies are unchecked. That comparison came before terminated faces were made to keep their order, and a rerun of most of those cases was no better. The calculated gap is 5.30 eV, against a measured 5.47 (as quoted by Baumann and Nemanich, Journal of Applied Physics 83, 2072, 1998). So these values are this method's, and aren't known to be a real contact's.", "properties": {}}, "notes": ["every interface is clean and at 0 K; the search lets the outer 3 to 4 Å of each crystal mix, which for a reactive metal can take up most or all of the contact, as that may be only 11 Å thick", "the search is short and can miss the lowest arrangement, and the barriers have no image lowering or band bending", "the k-mesh is shifted to leave out the zone's centre, so states at a band's very edge aren't sampled; a negative barrier means that the Fermi level lies in the band, and its size is rough", "VASP supplied the band edges' small steps from the k-mesh to the true extrema, and the spin–orbit shift"], "electron_barrier_eV": 4.17, "hole_barrier_eV": 1.13, "hse06_band_gap_eV": 5.3, "interface_energy_J_per_m2": 4.41, "interface_energy_with_no_reservoir_J_per_m2": 4.49, "values_are": "means over the cells", "cells_without_a_result": 0, "barrier_standard_error_eV": 0.1, "barrier_standard_error_is": "from the 0.14 eV by which such a contact's cells usually scatter", "chemical_potentials_against_the_elements_eV": {"C": 0.0, "Pd": -0.21, "B": -0.43}, "cells": [{"contact_face": "(101)", "contact_strains_percent": [-1.9, -5.7], "area_angstrom2": 53.8, "formula": "C156B18Pd32", "electron_barrier_eV": 4.26, "hole_barrier_eV": 1.03, "interface_energy_J_per_m2": 4.4, "k_mesh": [6, 4, 1], "largest_force_eV_per_angstrom": 0.252, "relaxation_settled": true, "thickest_mixed_layer_angstrom": 0.0, "contact_atoms": 50, "contact_atoms_over_3.6_angstrom_from_the_semiconductors": 27, "structure_from_the_learned_potential": {"lattice_angstrom": [[5.035, 0.0, 0.0], [0.0, 10.682, 0.0], [0.74, -2.357, 28.276]], "species": ["B", "B", "B", "Pd", "B", "Pd", "Pd", "Pd", "Pd", "Pd", "Pd", "B", "Pd", "B", "B", "C", "C", "C", "C", "C", "C", "C", "C", "C", "C", "C", "C", "C", "C", "C", "C", "C", "C", "C", "C", "C", "C", "C", "C", "C", "C", "C", "C", "C", "C", "C", "C", "C", "C", "C", "C", "C", "C", "C", "C", "C", "C", "C", "C", "C", "C", "C", "C", "C", "C", "C", "C", "C", "C", "C", "C", "C", "C", "C", "C", "C", "C", "C", "C", "C", "C", "C", "C", "C", "C", "C", "C", "C", "C", "C", "C", "C", "C", "C", "C", "C", "C", "C", "C", "C", "C", "C", "C", "C", "C", "C", "C", "C", "C", "C", "C", "C", "C", "C", "C", "C", "C", "C", "C", "C", "C", "C", "C", "C", "C", "C", "C", "C", "C", "C", "C", "C", "C", "C", "C", "C", "C", "C", "C", "C", "C", "C", "C", "C", "C", "C", "C", "C", "C", "C", "C", "C", "C", "C", "C", "C", "C", "C", "C", "C", "C", "C", "C", "C", "C", "C", "C", "C", "C", "C", "C", "B", "B", "B", "Pd", "Pd", "Pd", "Pd", "Pd", "Pd", "Pd", "Pd", "B", "B", "B", "B", "Pd", "Pd", "Pd", "Pd", "Pd", "Pd", "Pd", "Pd", "B", "B", "B", "B", "Pd", "Pd", "Pd", "Pd", "Pd", "Pd", "Pd", "Pd"], "cartesian_positions_angstrom": [[1.559, 10.086, -10.811], [4.293, 7.378, -10.624], [4.087, 2.035, -10.512], [4.698, 9.302, -10.24], [1.901, 4.709, -10.172], [4.945, 3.958, -10.064], [0.976, 1.196, -9.995], [1.087, 6.627, -9.804], [2.647, 3.18, -8.893], [1.96, 9.305, -8.874], [3.644, 0.758, -8.792], [1.196, 4.656, -8.464], [3.784, 7.377, -8.415], [4.388, 3.977, -7.945], [0.546, 0.477, -7.939], [1.283, 5.439, -7.077], [1.106, 1.748, -6.95], [2.624, 6.158, -6.957], [3.869, 5.248, -6.938], [2.426, 2.558, -6.93], [4.9, 2.727, -6.908], [0.08, 9.852, -6.919], [5.025, 6.215, -6.894], [3.831, 8.962, -6.898], [3.704, 1.808, -6.872], [2.556, 9.723, -6.86], [1.31, 8.996, -6.831], [2.563, 7.105, -5.72], [1.285, 7.968, -5.714], [2.47, 3.555, -5.711], [1.244, 4.451, -5.696], [0.02, 7.125, -5.687], [2.523, 0.038, -5.677], [3.82, 8.015, -5.672], [3.764, 0.886, -5.66], [1.23, 0.903, -5.638], [3.764, 4.413, -5.636], [5.014, 3.562, -5.632], [-0.007, 0.021, -5.622], [1.265, 5.345, -4.429], [2.517, 9.778, -4.407], [2.532, 6.23, -4.416], [1.265, 8.89, -4.414], [0.005, 6.223, -4.409], [2.502, 2.678, -4.409], [3.771, 5.331, -4.41], [3.791, 8.901, -4.399], [3.763, 1.79, -4.4], [0.004, 9.788, -4.402], [1.257, 1.782, -4.392], [-0.0, 2.668, -4.384], [0.0, 7.121, -3.147], [3.777, 4.451, -3.147], [0.0, 0.0, -3.147], [3.777, 8.011, -3.147], [0.0, 3.561, -3.147], [3.777, 0.89, -3.147], [2.518, 7.121, -3.147], [1.259, 4.451, -3.147], [2.518, 0.0, -3.147], [1.259, 8.011, -3.147], [2.518, 3.561, -3.147], [1.259, 0.89, -3.147], [1.259, 8.902, -1.888], [0.0, 6.231, -1.888], [1.259, 1.78, -1.888], [0.0, 9.792, -1.888], [1.259, 5.341, -1.888], [0.0, 2.67, -1.888], [3.777, 8.902, -1.888], [2.518, 6.231, -1.888], [3.777, 1.78, -1.888], [2.518, 9.792, -1.888], [3.777, 5.341, -1.888], [2.518, 2.67, -1.888], [2.518, 0.0, -0.629], [1.259, 8.011, -0.629], [2.518, 3.561, -0.629], [1.259, 0.89, -0.629], [2.518, 7.121, -0.629], [1.259, 4.451, -0.629], [0.0, 0.0, -0.629], [3.777, 8.011, -0.629], [0.0, 3.561, -0.629], [3.777, 0.89, -0.629], [0.0, 7.121, -0.629], [3.777, 4.451, -0.629], [3.777, 1.78, 0.629], [2.518, 9.792, 0.629], [3.777, 5.341, 0.629], [2.518, 2.67, 0.629], [3.777, 8.902, 0.629], [2.518, 6.231, 0.629], [1.259, 1.78, 0.629], [0.0, 9.792, 0.629], [1.259, 5.341, 0.629], [0.0, 2.67, 0.629], [1.259, 8.902, 0.629], [0.0, 6.231, 0.629], [0.0, 3.561, 1.888], [3.777, 0.89, 1.888], [0.0, 7.121, 1.888], [3.777, 4.451, 1.888], [0.0, 0.0, 1.888], [3.777, 8.011, 1.888], [2.518, 3.561, 1.888], [1.259, 0.89, 1.888], [2.518, 7.121, 1.888], [1.259, 4.451, 1.888], [2.518, 0.0, 1.888], [1.259, 8.011, 1.888], [1.259, 5.341, 3.147], [0.0, 2.67, 3.147], [1.259, 8.902, 3.147], [0.0, 6.231, 3.147], [1.259, 1.78, 3.147], [0.0, 9.792, 3.147], [3.777, 5.341, 3.147], [2.518, 2.67, 3.147], [3.777, 8.902, 3.147], [2.518, 6.231, 3.147], [3.777, 1.78, 3.147], [2.518, 9.792, 3.147], [2.518, 3.567, 4.397], [2.518, 7.126, 4.4], [1.254, 8.008, 4.408], [0.001, 3.564, 4.414], [3.779, 4.454, 4.409], [3.771, 0.891, 4.399], [-0.002, 0.01, 4.396], [1.26, 0.892, 4.407], [3.777, 8.016, 4.4], [5.035, 7.123, 4.407], [2.509, -0.006, 4.414], [1.258, 4.45, 4.414], [2.528, 2.675, 5.651], [2.511, 6.248, 5.668], [-0.006, 9.796, 5.65], [3.78, 5.351, 5.664], [3.779, 1.79, 5.645], [3.77, 8.906, 5.652], [0.021, 2.67, 5.672], [1.23, 8.891, 5.673], [5.03, 6.224, 5.667], [1.268, 1.782, 5.675], [2.495, 9.771, 5.667], [1.271, 5.352, 5.677], [3.738, 8.012, 6.883], [3.768, 0.882, 6.875], [2.572, 3.564, 6.9], [2.501, 7.146, 6.913], [4.998, 10.677, 6.911], [3.805, 4.461, 6.91], [2.498, 10.667, 6.931], [4.993, 7.107, 6.944], [1.278, 0.867, 6.959], [1.189, 8.006, 6.966], [0.042, 3.601, 6.967], [1.311, 4.471, 6.976], [0.09, 2.573, 8.09], [3.887, 1.718, 8.152], [2.402, 9.716, 8.157], [3.625, 8.849, 8.164], [1.361, 1.874, 8.182], [2.667, 2.708, 8.193], [2.607, 6.322, 8.195], [0.014, 6.159, 8.218], [4.857, 9.823, 8.221], [3.753, 5.284, 8.216], [1.326, 5.46, 8.224], [1.113, 8.963, 8.231], [3.255, 7.59, 9.184], [3.037, 4.012, 9.208], [4.236, 0.44, 9.216], [0.423, 7.524, 9.909], [2.131, 0.133, 9.961], [0.495, 2.278, 10.189], [1.386, 4.818, 10.292], [2.986, 8.168, 11.221], [3.133, 2.916, 11.239], [3.988, 5.573, 11.334], [4.374, 0.071, 11.356], [2.419, 10.056, 11.911], [4.812, 7.317, 12.007], [4.785, 1.936, 12.123], [2.382, 4.545, 12.195], [1.557, 6.348, 12.838], [1.626, 1.105, 12.766], [0.539, 3.74, 12.863], [0.73, 8.993, 12.784], [3.086, 4.388, 14.169], [3.144, 9.829, 13.968], [4.11, 7.142, 14.034], [4.152, 1.743, 14.114], [2.358, 6.216, 14.78], [2.317, 0.947, 14.779], [4.884, 8.978, 14.736], [4.884, 3.515, 14.882], [1.552, 7.972, 15.471], [1.541, 2.648, 15.693], [0.614, 5.294, 15.578], [0.713, -0.048, 15.668], [3.159, 6.015, 16.728], [3.26, 0.778, 16.718], [3.985, 8.776, 16.661], [4.052, 3.419, 16.917]]}, "structure_relaxed_in_r2scan": {"lattice_angstrom": [[5.035, 0.0, 0.0], [0.0, 10.682, 0.0], [0.751, -2.383, 28.272]], "species": ["B", "B", "B", "Pd", "B", "Pd", "Pd", "Pd", "Pd", "Pd", "Pd", "B", "Pd", "B", "B", "C", "C", "C", "C", "C", "C", "C", "C", "C", "C", "C", "C", "C", "C", "C", "C", "C", "C", "C", "C", "C", "C", "C", "C", "C", "C", "C", "C", "C", "C", "C", "C", "C", "C", "C", "C", "C", "C", "C", "C", "C", "C", "C", "C", "C", "C", "C", "C", "C", "C", "C", "C", "C", "C", "C", "C", "C", "C", "C", "C", "C", "C", "C", "C", "C", "C", "C", "C", "C", "C", "C", "C", "C", "C", "C", "C", "C", "C", "C", "C", "C", "C", "C", "C", "C", "C", "C", "C", "C", "C", "C", "C", "C", "C", "C", "C", "C", "C", "C", "C", "C", "C", "C", "C", "C", "C", "C", "C", "C", "C", "C", "C", "C", "C", "C", "C", "C", "C", "C", "C", "C", "C", "C", "C", "C", "C", "C", "C", "C", "C", "C", "C", "C", "C", "C", "C", "C", "C", "C", "C", "C", "C", "C", "C", "C", "C", "C", "C", "C", "C", "C", "C", "C", "C", "C", "C", "B", "B", "B", "Pd", "Pd", "Pd", "Pd", "Pd", "Pd", "Pd", "Pd", "B", "B", "B", "B", "Pd", "Pd", "Pd", "Pd", "Pd", "Pd", "Pd", "Pd", "B", "B", "B", "B", "Pd", "Pd", "Pd", "Pd", "Pd", "Pd", "Pd", "Pd"], "cartesian_positions_angstrom": [[1.524, 10.049, -10.83], [4.261, 7.354, -10.584], [4.076, 2.025, -10.478], [4.684, 9.281, -10.268], [1.852, 4.697, -10.222], [4.933, 3.954, -10.063], [0.961, 1.167, -10.041], [1.072, 6.652, -9.831], [2.628, 3.205, -8.913], [1.948, 9.359, -8.875], [3.656, 0.764, -8.762], [1.22, 4.738, -8.511], [3.777, 7.353, -8.389], [4.355, 3.973, -7.94], [0.562, 0.493, -7.954], [1.282, 5.436, -7.064], [1.105, 1.76, -6.946], [2.621, 6.169, -6.941], [3.862, 5.256, -6.933], [2.417, 2.571, -6.927], [4.902, 2.732, -6.909], [0.076, 9.852, -6.901], [5.026, 6.22, -6.894], [3.839, 8.947, -6.877], [3.694, 1.819, -6.873], [2.561, 9.722, -6.849], [1.31, 8.984, -6.826], [2.565, 7.101, -5.705], [1.284, 7.965, -5.72], [2.481, 3.556, -5.706], [1.247, 4.449, -5.696], [0.017, 7.111, -5.682], [2.501, 0.039, -5.682], [3.818, 8.006, -5.666], [3.75, 0.884, -5.665], [1.212, 0.911, -5.643], [3.767, 4.422, -5.637], [5.012, 3.558, -5.638], [-0.019, 0.013, -5.618], [1.265, 5.345, -4.43], [2.514, 9.789, -4.412], [2.529, 6.228, -4.412], [1.268, 8.894, -4.417], [0.006, 6.225, -4.408], [2.498, 2.671, -4.408], [3.773, 5.334, -4.405], [3.781, 8.899, -4.404], [3.765, 1.794, -4.406], [-0.002, 9.787, -4.398], [1.247, 1.786, -4.395], [-0.003, 2.674, -4.389], [0.0, 7.121, -3.147], [3.777, 4.451, -3.147], [0.0, 0.0, -3.147], [3.777, 8.011, -3.147], [0.0, 3.561, -3.147], [3.777, 0.89, -3.147], [2.518, 7.121, -3.147], [1.259, 4.451, -3.147], [2.518, 0.0, -3.147], [1.259, 8.011, -3.147], [2.518, 3.561, -3.147], [1.259, 0.89, -3.147], [1.259, 8.902, -1.888], [0.0, 6.231, -1.888], [1.259, 1.78, -1.888], [0.0, 9.792, -1.888], [1.259, 5.341, -1.888], [0.0, 2.67, -1.888], [3.777, 8.902, -1.888], [2.518, 6.231, -1.888], [3.777, 1.78, -1.888], [2.518, 9.792, -1.888], [3.777, 5.341, -1.888], [2.518, 2.67, -1.888], [2.518, 0.0, -0.629], [1.259, 8.011, -0.629], [2.518, 3.561, -0.629], [1.259, 0.89, -0.629], [2.518, 7.121, -0.629], [1.259, 4.451, -0.629], [0.0, 0.0, -0.629], [3.777, 8.011, -0.629], [0.0, 3.561, -0.629], [3.777, 0.89, -0.629], [0.0, 7.121, -0.629], [3.777, 4.451, -0.629], [3.777, 1.78, 0.629], [2.518, 9.792, 0.629], [3.777, 5.341, 0.629], [2.518, 2.67, 0.629], [3.777, 8.902, 0.629], [2.518, 6.231, 0.629], [1.259, 1.78, 0.629], [0.0, 9.792, 0.629], [1.259, 5.341, 0.629], [0.0, 2.67, 0.629], [1.259, 8.902, 0.629], [0.0, 6.231, 0.629], [0.0, 3.561, 1.888], [3.777, 0.89, 1.888], [0.0, 7.121, 1.888], [3.777, 4.451, 1.888], [0.0, 0.0, 1.888], [3.777, 8.011, 1.888], [2.518, 3.561, 1.888], [1.259, 0.89, 1.888], [2.518, 7.121, 1.888], [1.259, 4.451, 1.888], [2.518, 0.0, 1.888], [1.259, 8.011, 1.888], [1.259, 5.341, 3.147], [0.0, 2.67, 3.147], [1.259, 8.902, 3.147], [0.0, 6.231, 3.147], [1.259, 1.78, 3.147], [0.0, 9.792, 3.147], [3.777, 5.341, 3.147], [2.518, 2.67, 3.147], [3.777, 8.902, 3.147], [2.518, 6.231, 3.147], [3.777, 1.78, 3.147], [2.518, 9.792, 3.147], [2.52, 3.562, 4.404], [2.516, 7.119, 4.403], [1.256, 8.009, 4.408], [0.006, 3.564, 4.415], [3.781, 4.452, 4.407], [3.778, 0.891, 4.399], [-0.0, 0.001, 4.404], [1.256, 0.892, 4.412], [3.775, 8.01, 4.399], [5.037, 7.121, 4.407], [2.511, 0.004, 4.405], [1.262, 4.45, 4.415], [2.53, 2.68, 5.664], [2.51, 6.234, 5.663], [-0.008, 9.791, 5.658], [3.786, 5.346, 5.662], [3.779, 1.785, 5.652], [3.769, 8.904, 5.647], [0.02, 2.671, 5.681], [1.241, 8.901, 5.669], [5.034, 6.229, 5.675], [1.27, 1.786, 5.68], [2.504, 9.784, 5.66], [1.265, 5.345, 5.682], [3.742, 8.016, 6.882], [3.771, 0.876, 6.876], [2.58, 3.564, 6.914], [2.503, 7.142, 6.899], [5.001, 10.672, 6.913], [3.814, 4.463, 6.913], [2.492, 10.68, 6.927], [5.007, 7.122, 6.946], [1.269, 0.874, 6.959], [1.203, 8.012, 6.955], [0.052, 3.602, 6.98], [1.316, 4.471, 6.986], [0.09, 2.571, 8.102], [3.884, 1.71, 8.145], [2.395, 9.72, 8.139], [3.626, 8.852, 8.164], [1.37, 1.868, 8.181], [2.674, 2.701, 8.199], [2.615, 6.329, 8.192], [0.017, 6.173, 8.223], [4.855, 9.826, 8.226], [3.759, 5.287, 8.211], [1.326, 5.473, 8.224], [1.115, 8.969, 8.219], [3.261, 7.597, 9.186], [3.056, 4.013, 9.226], [4.23, 0.447, 9.218], [0.429, 7.546, 9.929], [2.063, 0.103, 9.929], [0.552, 2.383, 10.202], [1.406, 4.907, 10.291], [3.014, 8.164, 11.212], [3.128, 2.915, 11.228], [3.964, 5.564, 11.321], [4.34, 0.141, 11.323], [2.403, 10.036, 11.892], [4.852, 7.277, 11.995], [4.798, 1.971, 12.101], [2.374, 4.53, 12.192], [1.59, 6.365, 12.794], [1.63, 1.101, 12.751], [0.514, 3.761, 12.851], [0.679, 9.006, 12.748], [3.049, 4.322, 14.167], [3.122, 9.791, 13.949], [4.124, 7.093, 14.01], [4.183, 1.702, 14.109], [2.36, 6.179, 14.748], [2.338, 0.914, 14.767], [4.862, 8.938, 14.73], [4.874, 3.505, 14.865], [1.534, 7.917, 15.451], [1.5, 2.573, 15.7], [0.628, 5.25, 15.59], [0.744, -0.116, 15.66], [3.167, 5.983, 16.685], [3.295, 0.746, 16.686], [3.977, 8.743, 16.657], [4.043, 3.39, 16.889]]}}, {"contact_face": "(001)", "contact_strains_percent": [6.9, 4.0], "area_angstrom2": 53.8, "formula": "C168B18Pd37", "electron_barrier_eV": 4.07, "hole_barrier_eV": 1.22, "interface_energy_J_per_m2": 4.41, "rough_electron_barriers_at_the_semiconductors_upper_and_lower_faces_from_the_field_in_its_middle_eV": [3.98, 4.17], "k_mesh": [6, 4, 1], "largest_force_eV_per_angstrom": 0.175, "relaxation_settled": true, "thickest_mixed_layer_angstrom": 0.0, "contact_atoms": 55, "contact_atoms_over_3.6_angstrom_from_the_semiconductors": 30, "structure_from_the_learned_potential": {"lattice_angstrom": [[5.035, 0.0, 0.0], [0.0, 10.682, 0.0], [-2.144, -3.224, 31.645]], "species": ["Pd", "Pd", "B", "B", "Pd", "Pd", "Pd", "B", "Pd", "Pd", "Pd", "B", "Pd", "Pd", "Pd", "Pd", "B", "B", "C", "C", "C", "C", "C", "C", "C", "C", "C", "C", "C", "C", "C", "C", "C", "C", "C", "C", "C", "C", "C", "C", "C", "C", "C", "C", "C", "C", "C", "C", "C", "C", "C", "C", "C", "C", "C", "C", "C", "C", "C", "C", "C", "C", "C", "C", "C", "C", "C", "C", "C", "C", "C", "C", "C", "C", "C", "C", "C", "C", "C", "C", "C", "C", "C", "C", "C", "C", "C", "C", "C", "C", "C", "C", "C", "C", "C", "C", "C", "C", "C", "C", "C", "C", "C", "C", "C", "C", "C", "C", "C", "C", "C", "C", "C", "C", "C", "C", "C", "C", "C", "C", "C", "C", "C", "C", "C", "C", "C", "C", "C", "C", "C", "C", "C", "C", "C", "C", "C", "C", "C", "C", "C", "C", "C", "C", "C", "C", "C", "C", "C", "C", "C", "C", "C", "C", "C", "C", "C", "C", "C", "C", "C", "C", "C", "C", "C", "C", "C", "C", "C", "C", "C", "C", "C", "C", "C", "C", "C", "C", "C", "C", "C", "C", "C", "C", "C", "C", "B", "Pd", "Pd", "B", "Pd", "Pd", "Pd", "Pd", "B", "Pd", "B", "Pd", "Pd", "Pd", "Pd", "B", "Pd", "B", "Pd", "B", "B", "Pd", "Pd", "Pd", "Pd", "B", "B", "Pd", "Pd", "Pd", "Pd", "B", "B", "Pd", "Pd", "Pd", "Pd"], "cartesian_positions_angstrom": [[3.74, 8.657, -12.985], [1.187, 10.41, -12.78], [2.628, 6.786, -12.776], [2.713, 1.404, -12.676], [4.185, 3.057, -12.666], [1.183, 5.075, -12.686], [1.215, 7.731, -11.617], [4.978, 9.485, -11.378], [1.809, 2.663, -11.242], [3.47, 0.274, -11.17], [3.553, 5.589, -11.223], [0.13, 4.107, -11.032], [3.738, 8.319, -10.253], [4.515, 2.459, -9.86], [0.948, 5.704, -9.854], [1.32, 9.537, -9.64], [1.762, 2.264, -9.193], [3.039, 5.715, -9.186], [3.849, 0.841, -8.271], [0.111, 0.109, -8.18], [3.6, 4.464, -8.195], [2.612, 7.034, -8.183], [1.366, 0.99, -8.178], [2.554, 0.064, -8.17], [4.904, 3.65, -8.164], [2.343, 3.51, -8.171], [1.323, 7.928, -8.164], [3.844, 7.9, -8.169], [0.068, 7.124, -8.141], [1.139, 4.423, -8.132], [3.821, 8.921, -6.994], [0.06, 9.794, -6.976], [2.554, 9.784, -6.966], [3.763, 1.793, -6.95], [1.309, 8.896, -6.943], [4.986, 2.686, -6.924], [5.026, 6.191, -6.916], [1.23, 5.335, -6.899], [3.726, 5.322, -6.887], [2.485, 2.676, -6.889], [1.248, 1.817, -6.871], [2.502, 6.209, -6.868], [2.526, 0.001, -5.678], [3.777, 0.885, -5.685], [3.788, 8.019, -5.683], [0.009, 10.68, -5.672], [-0.001, 7.128, -5.668], [1.27, 8.011, -5.667], [1.252, 0.888, -5.661], [2.519, 7.128, -5.655], [5.014, 3.565, -5.643], [1.244, 4.44, -5.644], [3.763, 4.448, -5.639], [2.51, 3.562, -5.638], [2.523, 9.793, -4.413], [1.263, 8.9, -4.409], [0.005, 9.79, -4.408], [3.783, 8.902, -4.416], [3.777, 1.774, -4.408], [5.032, 2.664, -4.4], [-0.002, 6.237, -4.403], [1.255, 5.342, -4.398], [2.517, 6.236, -4.395], [1.258, 1.773, -4.397], [3.773, 5.344, -4.393], [2.516, 2.666, -4.395], [0.0, 7.121, -3.147], [3.777, 4.451, -3.147], [0.0, 0.0, -3.147], [3.777, 8.011, -3.147], [0.0, 3.561, -3.147], [3.777, 0.89, -3.147], [2.518, 7.121, -3.147], [1.259, 4.451, -3.147], [2.518, 0.0, -3.147], [1.259, 8.011, -3.147], [2.518, 3.561, -3.147], [1.259, 0.89, -3.147], [1.259, 8.902, -1.888], [0.0, 6.231, -1.888], [1.259, 1.78, -1.888], [0.0, 9.792, -1.888], [1.259, 5.341, -1.888], [0.0, 2.67, -1.888], [3.777, 8.902, -1.888], [2.518, 6.231, -1.888], [3.777, 1.78, -1.888], [2.518, 9.792, -1.888], [3.777, 5.341, -1.888], [2.518, 2.67, -1.888], [2.518, 0.0, -0.629], [1.259, 8.011, -0.629], [2.518, 3.561, -0.629], [1.259, 0.89, -0.629], [2.518, 7.121, -0.629], [1.259, 4.451, -0.629], [0.0, 0.0, -0.629], [3.777, 8.011, -0.629], [0.0, 3.561, -0.629], [3.777, 0.89, -0.629], [0.0, 7.121, -0.629], [3.777, 4.451, -0.629], [3.777, 1.78, 0.629], [2.518, 9.792, 0.629], [3.777, 5.341, 0.629], [2.518, 2.67, 0.629], [3.777, 8.902, 0.629], [2.518, 6.231, 0.629], [1.259, 1.78, 0.629], [0.0, 9.792, 0.629], [1.259, 5.341, 0.629], [0.0, 2.67, 0.629], [1.259, 8.902, 0.629], [0.0, 6.231, 0.629], [0.0, 3.561, 1.888], [3.777, 0.89, 1.888], [0.0, 7.121, 1.888], [3.777, 4.451, 1.888], [0.0, 0.0, 1.888], [3.777, 8.011, 1.888], [2.518, 3.561, 1.888], [1.259, 0.89, 1.888], [2.518, 7.121, 1.888], [1.259, 4.451, 1.888], [2.518, 0.0, 1.888], [1.259, 8.011, 1.888], [1.259, 5.341, 3.147], [0.0, 2.67, 3.147], [1.259, 8.902, 3.147], [0.0, 6.231, 3.147], [1.259, 1.78, 3.147], [0.0, 9.792, 3.147], [3.777, 5.341, 3.147], [2.518, 2.67, 3.147], [3.777, 8.902, 3.147], [2.518, 6.231, 3.147], [3.777, 1.78, 3.147], [2.518, 9.792, 3.147], [5.039, -0.004, 4.4], [3.777, 4.454, 4.401], [1.261, 0.889, 4.393], [2.517, -0.006, 4.404], [2.521, 3.56, 4.399], [5.037, 3.56, 4.41], [3.778, 0.886, 4.4], [2.518, 7.122, 4.407], [1.255, 8.009, 4.407], [3.778, 8.014, 4.408], [-0.004, 7.116, 4.408], [1.26, 4.456, 4.408], [1.266, 1.78, 5.644], [2.515, 2.666, 5.648], [5.041, 9.788, 5.656], [3.775, 5.336, 5.663], [2.524, 9.786, 5.663], [3.777, 1.777, 5.658], [0.0, 2.66, 5.668], [3.78, 8.907, 5.672], [1.258, 8.897, 5.668], [5.026, 6.229, 5.672], [2.522, 6.237, 5.67], [1.259, 5.352, 5.676], [1.278, 0.893, 6.897], [2.513, 3.553, 6.907], [3.765, 4.416, 6.918], [0.021, 0.022, 6.912], [2.53, 0.011, 6.923], [0.003, 3.554, 6.934], [1.245, 7.998, 6.934], [3.796, 0.874, 6.934], [1.244, 4.411, 6.948], [5.01, 7.135, 6.952], [3.779, 8.037, 6.954], [2.516, 7.172, 6.949], [1.224, 5.416, 8.098], [2.47, 6.161, 8.087], [3.8, 1.823, 8.115], [2.557, 2.621, 8.129], [0.047, 9.802, 8.115], [3.705, 5.33, 8.134], [1.304, 1.783, 8.139], [2.514, 9.772, 8.142], [4.965, 6.16, 8.167], [1.271, 8.923, 8.179], [0.042, 2.633, 8.218], [3.81, 9.012, 8.249], [1.08, 8.272, 9.618], [1.355, 0.227, 9.63], [2.924, 3.973, 9.695], [4.97, 3.255, 9.728], [4.186, 7.548, 9.817], [1.649, 6.316, 10.104], [3.84, 1.36, 10.174], [1.284, 2.378, 11.279], [3.276, 6.056, 11.284], [4.883, 4.712, 11.362], [2.674, 0.174, 11.453], [4.512, 9.774, 11.47], [2.01, 8.664, 11.46], [2.192, 5.091, 12.795], [4.066, 1.696, 12.92], [0.536, 3.405, 12.865], [4.3, 7.122, 12.837], [0.522, 8.906, 12.982], [1.572, 0.155, 13.157], [3.026, 0.878, 14.498], [3.105, 6.202, 14.301], [4.217, 9.646, 14.473], [4.436, 4.345, 14.342], [1.78, 2.714, 14.438], [1.774, 8.029, 14.406], [0.51, 8.868, 15.897], [0.546, 3.538, 15.894], [1.789, 0.045, 16.011], [1.828, 5.4, 15.777], [4.317, 1.632, 15.946], [4.317, 6.988, 15.844], [3.066, 0.846, 17.457], [3.033, 6.204, 17.303], [4.385, 9.709, 17.438], [4.227, 4.321, 17.249], [1.734, 2.715, 17.42], [1.745, 8.062, 17.377]]}, "structure_relaxed_in_r2scan": {"lattice_angstrom": [[5.035, 0.0, 0.0], [0.0, 10.682, 0.0], [-2.076, -3.207, 31.621]], "species": ["Pd", "Pd", "B", "B", "Pd", "Pd", "Pd", "B", "Pd", "Pd", "Pd", "B", "Pd", "Pd", "Pd", "Pd", "B", "B", "C", "C", "C", "C", "C", "C", "C", "C", "C", "C", "C", "C", "C", "C", "C", "C", "C", "C", "C", "C", "C", "C", "C", "C", "C", "C", "C", "C", "C", "C", "C", "C", "C", "C", "C", "C", "C", "C", "C", "C", "C", "C", "C", "C", "C", "C", "C", "C", "C", "C", "C", "C", "C", "C", "C", "C", "C", "C", "C", "C", "C", "C", "C", "C", "C", "C", "C", "C", "C", "C", "C", "C", "C", "C", "C", "C", "C", "C", "C", "C", "C", "C", "C", "C", "C", "C", "C", "C", "C", "C", "C", "C", "C", "C", "C", "C", "C", "C", "C", "C", "C", "C", "C", "C", "C", "C", "C", "C", "C", "C", "C", "C", "C", "C", "C", "C", "C", "C", "C", "C", "C", "C", "C", "C", "C", "C", "C", "C", "C", "C", "C", "C", "C", "C", "C", "C", "C", "C", "C", "C", "C", "C", "C", "C", "C", "C", "C", "C", "C", "C", "C", "C", "C", "C", "C", "C", "C", "C", "C", "C", "C", "C", "C", "C", "C", "C", "C", "C", "B", "Pd", "Pd", "B", "Pd", "Pd", "Pd", "Pd", "B", "Pd", "B", "Pd", "Pd", "Pd", "Pd", "B", "Pd", "B", "Pd", "B", "B", "Pd", "Pd", "Pd", "Pd", "B", "B", "Pd", "Pd", "Pd", "Pd", "B", "B", "Pd", "Pd", "Pd", "Pd"], "cartesian_positions_angstrom": [[3.656, 8.717, -12.924], [1.012, 10.584, -12.661], [2.547, 6.859, -12.751], [2.64, 1.498, -12.635], [4.16, 3.125, -12.702], [1.115, 5.163, -12.711], [1.09, 7.773, -11.607], [4.873, 9.518, -11.297], [1.848, 2.788, -11.199], [3.379, 0.33, -11.127], [3.496, 5.585, -11.256], [0.116, 4.153, -11.091], [3.662, 8.285, -10.21], [4.565, 2.47, -9.879], [0.926, 5.71, -9.843], [1.275, 9.603, -9.642], [1.7, 2.269, -9.181], [3.014, 5.702, -9.217], [3.844, 0.841, -8.255], [0.098, 0.103, -8.167], [3.602, 4.463, -8.219], [2.616, 7.048, -8.189], [1.353, 0.99, -8.173], [2.553, 0.062, -8.162], [4.91, 3.651, -8.184], [2.348, 3.505, -8.177], [1.333, 7.943, -8.172], [3.854, 7.897, -8.162], [0.084, 7.11, -8.159], [1.149, 4.433, -8.14], [3.824, 8.91, -6.995], [0.057, 9.792, -6.98], [2.556, 9.78, -6.971], [3.772, 1.793, -6.952], [1.309, 8.893, -6.95], [4.993, 2.69, -6.933], [5.033, 6.194, -6.921], [1.232, 5.33, -6.904], [3.734, 5.314, -6.898], [2.491, 2.677, -6.893], [1.252, 1.814, -6.877], [2.51, 6.205, -6.879], [2.533, -0.002, -5.682], [3.783, 0.884, -5.684], [3.79, 8.012, -5.683], [0.014, 10.68, -5.681], [0.001, 7.121, -5.672], [1.268, 8.011, -5.671], [1.259, 0.891, -5.661], [2.518, 7.126, -5.664], [5.018, 3.564, -5.655], [1.247, 4.442, -5.646], [3.767, 4.446, -5.644], [2.514, 3.562, -5.645], [2.521, 9.792, -4.415], [1.261, 8.903, -4.413], [0.002, 9.791, -4.415], [3.78, 8.905, -4.418], [3.777, 1.779, -4.41], [5.033, 2.666, -4.405], [-0.001, 6.234, -4.405], [1.257, 5.344, -4.399], [2.518, 6.236, -4.398], [1.26, 1.777, -4.398], [3.773, 5.345, -4.4], [2.517, 2.667, -4.399], [0.0, 7.121, -3.147], [3.777, 4.451, -3.147], [0.0, 0.0, -3.147], [3.777, 8.011, -3.147], [0.0, 3.561, -3.147], [3.777, 0.89, -3.147], [2.518, 7.121, -3.147], [1.259, 4.451, -3.147], [2.518, 0.0, -3.147], [1.259, 8.011, -3.147], [2.518, 3.561, -3.147], [1.259, 0.89, -3.147], [1.259, 8.902, -1.888], [0.0, 6.231, -1.888], [1.259, 1.78, -1.888], [0.0, 9.792, -1.888], [1.259, 5.341, -1.888], [0.0, 2.67, -1.888], [3.777, 8.902, -1.888], [2.518, 6.231, -1.888], [3.777, 1.78, -1.888], [2.518, 9.792, -1.888], [3.777, 5.341, -1.888], [2.518, 2.67, -1.888], [2.518, 0.0, -0.629], [1.259, 8.011, -0.629], [2.518, 3.561, -0.629], [1.259, 0.89, -0.629], [2.518, 7.121, -0.629], [1.259, 4.451, -0.629], [0.0, 0.0, -0.629], [3.777, 8.011, -0.629], [0.0, 3.561, -0.629], [3.777, 0.89, -0.629], [0.0, 7.121, -0.629], [3.777, 4.451, -0.629], [3.777, 1.78, 0.629], [2.518, 9.792, 0.629], [3.777, 5.341, 0.629], [2.518, 2.67, 0.629], [3.777, 8.902, 0.629], [2.518, 6.231, 0.629], [1.259, 1.78, 0.629], [0.0, 9.792, 0.629], [1.259, 5.341, 0.629], [0.0, 2.67, 0.629], [1.259, 8.902, 0.629], [0.0, 6.231, 0.629], [0.0, 3.561, 1.888], [3.777, 0.89, 1.888], [0.0, 7.121, 1.888], [3.777, 4.451, 1.888], [0.0, 0.0, 1.888], [3.777, 8.011, 1.888], [2.518, 3.561, 1.888], [1.259, 0.89, 1.888], [2.518, 7.121, 1.888], [1.259, 4.451, 1.888], [2.518, 0.0, 1.888], [1.259, 8.011, 1.888], [1.259, 5.341, 3.147], [0.0, 2.67, 3.147], [1.259, 8.902, 3.147], [0.0, 6.231, 3.147], [1.259, 1.78, 3.147], [0.0, 9.792, 3.147], [3.777, 5.341, 3.147], [2.518, 2.67, 3.147], [3.777, 8.902, 3.147], [2.518, 6.231, 3.147], [3.777, 1.78, 3.147], [2.518, 9.792, 3.147], [5.039, -0.002, 4.403], [3.779, 4.452, 4.404], [1.26, 0.89, 4.399], [2.519, 0.0, 4.402], [2.521, 3.564, 4.401], [5.038, 3.56, 4.41], [3.78, 0.887, 4.407], [2.514, 7.123, 4.41], [1.258, 8.013, 4.41], [3.773, 8.012, 4.412], [-0.002, 7.125, 4.408], [1.26, 4.453, 4.411], [1.266, 1.777, 5.651], [2.517, 2.664, 5.651], [5.039, 9.792, 5.658], [3.773, 5.34, 5.663], [2.52, 9.792, 5.661], [3.781, 1.779, 5.666], [0.004, 2.663, 5.67], [3.777, 8.915, 5.672], [1.256, 8.902, 5.673], [5.026, 6.234, 5.67], [2.518, 6.237, 5.673], [1.256, 5.35, 5.677], [1.279, 0.888, 6.904], [2.512, 3.552, 6.913], [3.767, 4.414, 6.91], [0.025, 0.012, 6.919], [2.528, -0.002, 6.93], [0.005, 3.548, 6.932], [1.249, 8.007, 6.935], [3.796, 0.863, 6.938], [1.245, 4.418, 6.952], [5.009, 7.146, 6.943], [3.772, 8.046, 6.952], [2.513, 7.168, 6.955], [1.218, 5.417, 8.093], [2.478, 6.165, 8.083], [3.799, 1.811, 8.119], [2.557, 2.615, 8.132], [0.038, 9.806, 8.132], [3.718, 5.334, 8.105], [1.3, 1.776, 8.143], [2.507, 9.772, 8.156], [4.963, 6.176, 8.132], [1.264, 8.922, 8.19], [0.043, 2.633, 8.215], [3.811, 9.002, 8.245], [1.07, 8.251, 9.628], [1.35, 0.246, 9.653], [2.954, 3.976, 9.697], [4.947, 3.329, 9.696], [4.188, 7.479, 9.796], [1.662, 6.27, 10.092], [3.806, 1.358, 10.183], [1.233, 2.587, 11.215], [3.208, 6.451, 11.453], [4.752, 4.905, 11.408], [2.751, -0.056, 11.292], [4.623, 9.754, 11.414], [2.07, 8.537, 11.486], [2.151, 5.289, 12.852], [4.122, 1.877, 12.874], [0.534, 3.603, 12.833], [4.371, 7.259, 12.978], [0.608, 9.016, 13.021], [1.695, 0.238, 12.987], [3.046, 1.014, 14.401], [3.134, 6.312, 14.401], [4.305, 9.832, 14.44], [4.479, 4.54, 14.355], [1.719, 2.778, 14.37], [1.814, 8.126, 14.464], [0.536, 9.014, 15.911], [0.564, 3.643, 15.867], [1.834, 0.147, 15.928], [1.874, 5.466, 15.832], [4.278, 1.796, 15.882], [4.286, 7.168, 15.949], [3.058, 0.968, 17.388], [3.05, 6.309, 17.391], [4.464, 9.898, 17.442], [4.277, 4.458, 17.256], [1.702, 2.786, 17.4], [1.662, 8.105, 17.414]]}}], "notes_on_the_results": {"notes": ["the search could add or remove atoms at the chemical potentials given, as if from a reservoir, and the interface energy includes what that gained; had the two crystals been their only source, with pure elements left over, the same cells would give 4.49 J/m², or less if those elements reacted in turn"]}, "run_times": ["structure search with the learned potential PET-MAD, 2 runs (206 to 223 atoms): 1,429 to 1,435 s each on 16 vCPUs (AMD EPYC).", "r²SCAN relaxation in our DFT code, 2 runs (206 to 223 atoms): 895 to 983 s each on 16 vCPUs (AMD EPYC, Intel Xeon).", "r²SCAN single point in our DFT code (206 atoms): 546 s on 16 vCPUs (AMD EPYC).", "r²SCAN single point in our DFT code (223 atoms): 369 s on 16 vCPUs (Intel Xeon)."]}